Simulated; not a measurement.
{"material": "amorphous Lu₀.₆Sc₀.₄O₁.₅ on 4H-SiC", "family": "amorphous insulators on GaN and silicon carbide", "design": {"channel": "4H-SiC", "host": "Lu", "guest": "Sc", "share": 0.4, "nitrogen": 0}, "what": "one cell of amorphous Lu₀.₆Sc₀.₄O₁.₅", "formula": "Lu24Sc16O60", "method": "Quenched from the melt with the learned potential PET-MAD, which also gave the vibrations, and relaxed with its cell in r²SCAN (our DFT code). The gap with vibrations is from one snapshot, so its difference from the gap at rest is noisy. A gap is at Γ. It passes over one filled level for every 20 anions, and up to as many empty ones that are spread over fewer than ten atoms. The optical permittivity is from r²SCAN in VASP.", "check_against_measurements": {"summary": "Barriers for holes were compared with 18 photoemission values from three groups, mostly of simple oxides on GaN. A change of insulator within one group's values was 0.63 eV off, against 1.03 eV for predicting no change, but among the metal oxides alone it was hardly better than predicting no change. Barriers for electrons failed the same check (1.6 eV off, no better than no change), and oxynitrides, the interface's own dipole and the other properties are unchecked.", "properties": {"barrier for holes": {"bar": "missed, with an error in a change of 0.63 eV, where 0.5 was allowed and predicting no change gives 1.03", "least_change_taken_as_resolved": "0.65 eV"}}, "failed": {"barrier for electrons": "an error in a change of 1.63 eV, against a bar of 0.50 and 1.60 for predicting no change"}}, "known_limit": "Against 12 measured cases on GaN and SiC, ten of this method's conduction edges were within about 0.8 eV, as often high as low. MgO's was about 3 eV too low, and that of an oxide of Al and Ti 1.5 eV too high. So a change in the barrier for electrons between insulators was no better than predicting none.", "caveats": ["By our own rule, a cell is partly crystallised if its cations' strongest Bragg peak is over half a perfect crystal's. Glassy ones have 0.15 to 0.4 of it, and some lie between.", "The hybrid's gaps of these glasses can miss those of real films by about 2 eV either way. Silica's is 9.9 eV against a measured 8.9 (Afanas'ev and Stesmans, 2000), and MgO's barriers on GaN are 2.3 eV for holes and 0.1 for electrons, against a measured 1.2 and 2.8 (Supardan and colleagues, 2019)."], "quench_ps": 13.8, "partly_crystallised": false, "density_g_cm3": 7.388, "optical_permittivity_zz": 3.883, "gap_ev": {"r2scan": 4.229, "hse06": 5.43, "dielectric_dependent_pbe0": 6.242, "dielectric_dependent_pbe0_with_vibrations": 5.986}, "cations": {"Lu": {"anions_around": 6.333, "median_bond_angstrom": 2.242}, "Sc": {"anions_around": 5.875, "median_bond_angstrom": 2.11}}, "largest_force_left_ev_angstrom": 0.042, "structure_from_learned_potential": {"lattice_angstrom": [[10.988, 0.0, 0.0], [0.0, 10.988, 0.0], [0.0, 0.0, 10.988]], "sites_fractional": [["Sc", 0.569, 0.3274, 0.0538], ["Sc", 0.9236, 0.6106, 0.8823], ["O", 0.9322, 0.1614, 0.7066], ["Lu", 0.5422, 0.0473, 0.5077], ["Lu", 0.0615, 0.1989, 0.2053], ["O", 0.34, 0.8596, 0.275], ["Sc", 0.6215, 0.5549, 0.8242], ["Lu", 0.9978, 0.9017, 0.879], ["O", 0.4139, 0.0985, 0.3621], ["O", 0.193, 0.289, 0.3282], ["Sc", 0.2384, 0.7155, 0.8241], ["O", 0.683, 0.5907, 0.1998], ["Sc", 0.8138, 0.0529, 0.6157], ["Lu", 0.5285, 0.7687, 0.5603], ["O", 0.3945, 0.9174, 0.5363], ["O", 0.8786, 0.9047, 0.7145], ["O", 0.7213, 0.3177, 0.1738], ["Sc", 0.7142, 0.83, 0.7779], ["O", 0.641, 0.942, 0.6438], ["O", 0.552, 0.8259, 0.1197], ["Lu", 0.8018, 0.15, 0.0759], ["Lu", 0.5817, 0.3404, 0.6056], ["Sc", 0.3269, 0.5168, 0.5897], ["O", 0.1327, 0.8327, 0.4422], ["O", 0.6666, 0.6813, 0.6838], ["O", 0.3949, 0.0295, 0.8323], ["O", 0.63, 0.6404, 0.4489], ["O", 0.4789, 0.3535, 0.2071], ["Lu", 0.2951, 0.3976, 0.1853], ["O", 0.4291, 0.4017, 0.4775], ["Sc", 0.3598, 0.4103, 0.8651], ["O", 0.4682, 0.4619, 0.7216], ["Lu", 0.7339, 0.87, 0.0519], ["O", 0.2056, 0.0982, 0.57], ["Lu", 0.54, 0.4962, 0.3425], ["Lu", 0.2557, 0.6867, 0.3525], ["Sc", 0.1451, 0.6223, 0.0795], ["Sc", 0.4934, 0.9657, 0.2215], ["O", 0.9415, 0.4293, 0.5346], ["Lu", 0.0014, 0.8731, 0.3034], ["O", 0.6952, 0.1946, 0.6914], ["O", 0.3898, 0.6531, 0.4953], ["Sc", 0.4639, 0.8711, 0.9262], ["Lu", 0.9895, 0.8024, 0.5793], ["Lu", 0.5654, 0.1263, 0.819], ["Lu", 0.23, 0.9003, 0.1078], ["O", 0.323, 0.7457, 0.0017], ["O", 0.7149, 0.1322, 0.4539], ["O", 0.1907, 0.3621, 0.5762], ["O", 0.4591, 0.1845, 0.6182], ["O", 0.0019, 0.5208, 0.0316], ["O", 0.2351, 0.5468, 0.7546], ["O", 0.3908, 0.7963, 0.761], ["O", 0.6312, 0.9579, 0.8987], ["O", 0.9415, 0.6364, 0.6927], ["O", 0.9524, 0.2716, 0.0342], ["O", 0.6632, 0.0398, 0.1726], ["Lu", 0.2916, 0.9563, 0.6906], ["Lu", 0.1095, 0.2256, 0.6866], ["O", 0.1362, 0.8412, 0.7213], ["O", 0.5882, 0.7192, 0.9111], ["Sc", 0.7628, 0.0026, 0.3303], ["O", 0.1574, 0.5843, 0.5073], ["O", 0.6919, 0.2325, 0.9362], ["O", 0.8986, 0.9549, 0.4669], ["O", 0.6847, 0.4069, 0.4521], ["Sc", 0.0943, 0.3608, 0.9601], ["Sc", 0.2944, 0.133, 0.9581], ["O", 0.1152, 0.7635, 0.1911], ["O", 0.1654, 0.5348, 0.249], ["O", 0.614, 0.8913, 0.382], ["O", 0.3969, 0.5857, 0.2371], ["O", 0.3893, 0.0103, 0.0725], ["O", 0.4454, 0.2527, 0.9329], ["O", 0.8237, 0.8493, 0.2269], ["O", 0.8374, 0.7663, 0.9143], ["O", 0.8773, 0.6975, 0.4326], ["O", 0.7774, 0.5001, 0.9315], ["Lu", 0.7871, 0.5605, 0.5579], ["Lu", 0.7963, 0.2859, 0.3543], ["O", 0.2188, 0.2691, 0.8395], ["O", 0.5116, 0.4825, 0.967], ["O", 0.2027, 0.2505, 0.0812], ["O", 0.2484, 0.4778, 0.0053], ["Lu", 0.4993, 0.6455, 0.0837], ["O", 0.0806, 0.7203, 0.9275], ["Lu", 0.3215, 0.2419, 0.4753], ["Lu", 0.0805, 0.438, 0.3957], ["Sc", 0.0646, 0.5053, 0.6539], ["Lu", 0.8215, 0.3064, 0.8007], ["O", 0.1285, 0.0157, 0.2478], ["O", 0.8851, 0.1273, 0.2603], ["O", 0.8823, 0.993, 0.0044], ["O", 0.719, 0.4414, 0.7052], ["Lu", 0.835, 0.4656, 0.1217], ["O", 0.1619, 0.9979, 0.9465], ["O", 0.0063, 0.3967, 0.7962], ["Sc", 0.7268, 0.7267, 0.3266], ["Lu", 0.2573, 0.9799, 0.4021], ["O", 0.946, 0.3766, 0.2707]]}, "structure_after_r2scan": {"lattice_angstrom": [[10.959, 0.482, -0.148], [0.482, 10.984, -0.213], [-0.148, -0.213, 11.003]], "sites_fractional": [["Sc", 0.5597, 0.3198, 0.0594], ["Sc", 0.9173, 0.5965, 0.8804], ["O", 0.9407, 0.1604, 0.7068], ["Lu", 0.54, 0.0366, 0.5085], ["Lu", 0.0645, 0.2174, 0.213], ["O", 0.3479, 0.861, 0.269], ["Sc", 0.6158, 0.5454, 0.8251], ["Lu", 0.9988, 0.8918, 0.8739], ["O", 0.4092, 0.0978, 0.3628], ["O", 0.1856, 0.315, 0.3357], ["Sc", 0.2447, 0.7221, 0.8279], ["O", 0.6808, 0.5905, 0.2026], ["Sc", 0.8243, 0.0536, 0.6171], ["Lu", 0.515, 0.7608, 0.5823], ["O", 0.3903, 0.9177, 0.5367], ["O", 0.8782, 0.9034, 0.7123], ["O", 0.7193, 0.3143, 0.1722], ["Sc", 0.725, 0.824, 0.7697], ["O", 0.63, 0.9246, 0.6414], ["O", 0.5598, 0.828, 0.1131], ["Lu", 0.8072, 0.1436, 0.0773], ["Lu", 0.5946, 0.3253, 0.5993], ["Sc", 0.334, 0.5174, 0.5954], ["O", 0.1313, 0.8491, 0.4279], ["O", 0.6661, 0.6681, 0.693], ["O", 0.3944, 0.0266, 0.8234], ["O", 0.6368, 0.6542, 0.4536], ["O", 0.4768, 0.3547, 0.2145], ["Lu", 0.2902, 0.4017, 0.193], ["O", 0.4355, 0.3982, 0.4766], ["Sc", 0.3572, 0.4106, 0.8642], ["O", 0.4741, 0.455, 0.7226], ["Lu", 0.7399, 0.8667, 0.0548], ["O", 0.2029, 0.1121, 0.5627], ["Lu", 0.5293, 0.5122, 0.358], ["Lu", 0.258, 0.6993, 0.3438], ["Sc", 0.1329, 0.6262, 0.0783], ["Sc", 0.4944, 0.9691, 0.2192], ["O", 0.9733, 0.4093, 0.5537], ["Lu", 0.0029, 0.9118, 0.2844], ["O", 0.702, 0.1792, 0.7022], ["O", 0.3953, 0.6406, 0.4843], ["Sc", 0.4698, 0.8689, 0.9236], ["Lu", 0.0031, 0.7858, 0.5632], ["Lu", 0.562, 0.12, 0.8145], ["Lu", 0.2351, 0.9063, 0.1006], ["O", 0.3319, 0.7518, 0.9958], ["O", 0.705, 0.1386, 0.4575], ["O", 0.2182, 0.3787, 0.5988], ["O", 0.4657, 0.1858, 0.6218], ["O", 0.9909, 0.5272, 0.0442], ["O", 0.2465, 0.5515, 0.7643], ["O", 0.3908, 0.7901, 0.7495], ["O", 0.6346, 0.9482, 0.8951], ["O", 0.9329, 0.6406, 0.6909], ["O", 0.943, 0.2755, 0.0299], ["O", 0.6664, 0.0441, 0.1667], ["Lu", 0.2764, 0.9588, 0.6891], ["Lu", 0.0943, 0.2515, 0.6674], ["O", 0.1335, 0.8366, 0.7127], ["O", 0.5794, 0.7064, 0.9129], ["Sc", 0.755, 0.0007, 0.3304], ["O", 0.1433, 0.6093, 0.5249], ["O", 0.6887, 0.2242, 0.9386], ["O", 0.8919, 0.9405, 0.4634], ["O", 0.6881, 0.4116, 0.4551], ["Sc", 0.0918, 0.36, 0.9631], ["Sc", 0.2907, 0.1319, 0.9505], ["O", 0.1181, 0.783, 0.1782], ["O", 0.1587, 0.5536, 0.2544], ["O", 0.6172, 0.9016, 0.3665], ["O", 0.392, 0.5901, 0.2291], ["O", 0.3886, 0.0111, 0.0665], ["O", 0.4371, 0.2478, 0.9347], ["O", 0.8293, 0.8388, 0.2332], ["O", 0.8368, 0.7629, 0.9122], ["O", 0.8921, 0.6445, 0.4239], ["O", 0.7744, 0.4925, 0.9291], ["Lu", 0.7878, 0.5502, 0.5677], ["Lu", 0.7901, 0.2813, 0.349], ["O", 0.2042, 0.2645, 0.8361], ["O", 0.507, 0.4765, 0.9701], ["O", 0.199, 0.2519, 0.086], ["O", 0.2403, 0.4728, 0.0085], ["Lu", 0.5022, 0.6479, 0.0861], ["O", 0.0812, 0.7076, 0.9173], ["Lu", 0.3221, 0.2518, 0.479], ["Lu", 0.0475, 0.4852, 0.392], ["Sc", 0.0779, 0.5172, 0.6676], ["Lu", 0.8225, 0.2985, 0.817], ["O", 0.1394, 0.0345, 0.2405], ["O", 0.8952, 0.1151, 0.2663], ["O", 0.8968, 0.9769, 0.0215], ["O", 0.7259, 0.4261, 0.7032], ["Lu", 0.8267, 0.4586, 0.1177], ["O", 0.1675, 0.9873, 0.9288], ["O", 0.0003, 0.4168, 0.8057], ["Sc", 0.7377, 0.7182, 0.3292], ["Lu", 0.2592, 0.9889, 0.3985], ["O", 0.933, 0.3781, 0.2771]]}, "run_times": ["r²SCAN and HSE06 on the channel's crystal in our DFT code (8 atoms): 8 s on 16 vCPUs (Intel Xeon).", "melt, quench and vibrations of the glass with PET-MAD, 6 runs (100 atoms): 1,513 to 2,542 s each on 4 vCPUs (AMD EPYC).", "r²SCAN relaxation of the glass in our DFT code, 6 runs (100 atoms): 186 to 622 s each on 16 vCPUs (AMD EPYC, Intel Xeon).", "levels of the glass in our DFT code, once with HSE06 and twice with dielectric-dependent PBE0, 6 runs (100 atoms): 403 to 623 s each on 16 vCPUs (AMD EPYC).", "melt and quench of the insulator on the channel with PET-MAD, 10 runs (275 atoms): 1,389 to 2,913 s each on 16 vCPUs (AMD EPYC).", "r²SCAN relaxation of the stack in our DFT code, 10 runs (371 atoms): 199 to 428 s each on 16 vCPUs (AMD EPYC, Intel Xeon)."]}